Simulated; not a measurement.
{"formula": "Sc3FePd2", "space_group": "P4/mmm", "property": "relaxed structure and formation energy", "method": {"name": "r²SCAN", "program": "dft", "known_error": "On magnetic metals in our tests, it missed measured formation enthalpies by 0.08 eV per atom and volumes by 2% on average. Its competing phases and elements may have used any of our builds. Put on one zero, their energies agreed within 0.13 meV per atom in nine of ten, but about one magnetic run in fifty ended in another state."}, "notes": ["A learned potential took the relaxation's first steps, and DFT finished it. No distortion of lower symmetry was looked for, except any that an order of spins or orbitals brings, so the crystal may be unstable against one.", "The hull is built from a list of measured and predicted phases of these elements, in the same method. Most of those were relaxed by a learned potential and then loosely by DFT, which in a few left the potential's cell as it was.", "In our tests the cohesive energies of 22 transition metals missed by 0.4 eV per atom on average, and a compound carries its elements' errors in proportion.", "The states at the Fermi level are averaged over about 0.1 eV.", "A label such as Sc1 counts that element's sites, in the structure's order.", "Our list of phases has no other structure of this formula, so none was compared.", "r²SCAN puts the magnetic metals Cr, Fe and Co too low in energy beside many of their compounds, so one that has been made can seem unstable, most of all where that element is among its competing phases. In our tests, the formation energies of CoSb, Co₂P, Zr₂Co, HfCo₂, FeGe, FeSi and Cr₃Si lay about 0.1 to 0.2 eV per atom above measured ones, but those of Pt's alloys with Cr or Fe (CrPt₃, FePt, FePt₃ and Fe₃Pt) lay about as far below.", "r²SCAN can give a metal moments that are too large, or that the real one lacks, and can choose the wrong order."], "values": {"formation_energy_eV_per_atom": -0.592, "energy_above_hull_meV_per_atom": 68, "cohesive_energy_eV_per_atom": 4.75, "band_gap_eV": 0.0, "states_at_fermi_level_per_eV_per_atom": 0.75, "unenhanced_sommerfeld_coefficient_mJ_per_K2_per_mol_of_atoms": 1.78, "density_g_per_cm3": 6.44, "volume_Å3_per_atom": 17.35, "magnetic_order": "ferromagnetic", "kind_of_order_is_decided_in_this_method": true, "net_moment_μB_per_formula_unit": 1.21, "dimensions_of_bonding": 3, "is_polar": false, "nearest_neighbours_Å": {"Sc–Fe": 2.78, "Sc–Pd": 2.81}, "neighbours": {"Sc1": "8 Pd at 2.81 Å and 6 Sc (4 at 3.26 and 2 at 3.34 Å)", "Sc2": "4 Fe at 2.78 Å, 4 Pd at 2.89 Å and 6 Sc (1 at 3.10, 4 at 3.26 and 1 at 3.34 Å)", "Fe": "8 Sc at 2.78 Å, 4 Fe at 3.26 Å and 2 Pd at 3.28 Å", "Pd": "8 Sc (4 at 2.81 and 4 at 2.89 Å), 5 Pd (1 at 3.20 and 4 at 3.26 Å) and 1 Fe at 3.28 Å"}, "lowest_mixture_of_other_formulas": [{"formula": "ScPd", "space_group": "Pm-3m", "share_of_atoms": 0.5, "formation_energy_eV_per_atom": -0.908, "structure_is_from": "the Materials Project"}, {"formula": "ScFe2", "space_group": "Fd-3m", "share_of_atoms": 0.25, "formation_energy_eV_per_atom": -0.164, "structure_is_from": "the Materials Project"}, {"formula": "Sc2Pd", "space_group": "Fd-3m", "share_of_atoms": 0.25, "formation_energy_eV_per_atom": -0.662, "structure_is_from": "the Materials Project"}], "energy_above_that_mixture_meV_per_atom": 68}, "structure": {"cell": {"a": 3.264, "c": 9.772}, "sites": [["Sc", "1a", 0, 0, 0], ["Sc", "2g", 0, 0, 0.3414], ["Fe", "1d", 0.5, 0.5, 0.5], ["Pd", "2h", 0.5, 0.5, 0.1639]], "relaxed_in": "r²SCAN", "before_relaxation": {"source": "a calculated one from the Alexandria database", "space_group": "P4/mmm", "cell": {"a": 3.227, "c": 9.843}, "sites": [["Sc", "1a", 0, 0, 0], ["Sc", "2g", 0, 0, 0.3486], ["Fe", "1d", 0.5, 0.5, 0.5], ["Pd", "2h", 0.5, 0.5, 0.1685]]}}, "notes_on_the_results": {"notes": ["The formation energy is relative to hcp Sc (ferromagnetic in r²SCAN, unlike the real metal; the moments lower that metal by about 40 meV per Sc atom), ferromagnetic bcc Fe and fcc Pd (ferromagnetic in r²SCAN, unlike the real metal; the moments lower that metal by about 10 meV per Pd atom)."]}, "run_times": {"relaxation_and_ground_state": ["The learned potential PET-OMat, first guess at the structure, which DFT may not use (6 atoms): 12 s on 4 vCPUs (AMD EPYC).", "r²SCAN single point, 12 runs: from 8 s (6 atoms, 432 k-points, light settings) to 30 s (12 atoms, 200 k-points, spin-polarised, light settings) on 4 vCPUs (AMD EPYC), summing to 4.2 min.", "r²SCAN single point, 5 runs (spin-polarised): from 15 s (12 atoms, 216 k-points, light settings) to 59 s (24 atoms, 242 k-points) on 16 vCPUs (AMD EPYC), summing to 2.6 min.", "r²SCAN relaxation, 4 runs (spin-polarised): from 14 s (6 atoms, 384 k-points, 6 steps) to 99 s (24 atoms, 242 k-points, 5 steps) on 16 vCPUs (AMD EPYC), summing to 3.0 min.", "r²SCAN relaxation (6 atoms, 384 k-points, 6 steps): 15 s on 4 vCPUs (AMD EPYC).", "r²SCAN single point, 4 runs (spin-polarised, light settings): from 26 s (6 atoms, 384 k-points) to 4.2 min (12 atoms, 192 k-points) on 4 vCPUs (AMD EPYC), summing to 5.8 min.", "r²SCAN single point (12 atoms, 192 k-points, spin-polarised, light settings): 22 s on 16 vCPUs (AMD EPYC).", "r²SCAN single point with band energies (6 atoms, 968 k-points, bands at 205 k-points, spin-polarised): 17 s on 16 vCPUs (AMD EPYC).", "Together these used 2.4 vCPU-hours."]}}